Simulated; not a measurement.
{"formula": "PbBrF", "space_group": "P4/nmm", "property": "relaxed structure and ground state", "method": {"name": "r²SCAN+D4", "program": "dft", "in_general": "The crystal is relaxed with density functional theory in a plane-wave PAW code, using r²SCAN+D4, with spin. That is r²SCAN, a meta-GGA functional, with the D4 correction for dispersion forces. DFT starts from a learned potential's guess (PET-MAD or PET-OMat) where that lies near the starting structure, and from the starting structure too where the guess goes far. A few collinear magnetic orders are tried wherever a moment survives, and the relaxation keeps the starting symmetry unless such an order lowers it. All this is at 0 K, for perfectly ordered crystals, without zero-point energy, spin–orbit coupling or a Hubbard U. D4 adds an attraction between pairs of atoms, whose strength goes by their elements, their numbers of neighbours and their estimated charges, and a term for triples. For many elements the pairs' strength can change abruptly with the number of neighbours, which put steps of up to 40 meV per atom in the energies of their measured crystals as we scaled the cells. Such steps turned up with Be, Na, Mg, K, Ca, Cr, Mn, Fe, Co, Ni, Rb, Sr, Tc, Ru, Pd, In, Sn, Cs, Ba, Eu, Re, Os, Tl and Pb, though seldom with some of them. Smaller ones, of up to about 7 meV per atom, also turned up with some of the other elements, most often Mo and W.", "caveats": ["Spin–orbit coupling, which is left out, may narrow this gap. In our tests on 186 insulators with lead, pooled over methods from PBE and r²SCAN to hybrids and G₀W₀, it took 0.3 eV off the gap in the median, and up to 1.4."]}, "notes": ["The dispersion term of r²SCAN+D4 can change abruptly with an atom's number of neighbours. As we scaled measured crystals' cells, this put steps of up to 13 meV per atom in the energies of some with Pb. We didn't check this crystal or its elements' references for such a step. One could make its cell and energy wrong."], "structure": {"origin_choice": 2, "cell": {"a": 4.174, "c": 7.634}, "sites": [["Pb", "2c", 0.25, 0.25, 0.1908], ["Br", "2c", 0.25, 0.25, 0.6513], ["F", "2a", 0.75, 0.25, 0]], "relaxed_in": "r²SCAN+D4", "starting_structure": "a measured one from the Crystallography Open Database", "before_relaxation": {"space_group": "P4/nmm", "origin_choice": 2, "cell": {"a": 4.18, "c": 7.59}, "sites": [["Pb", "2c", 0.25, 0.25, 0.195], ["Br", "2c", 0.25, 0.25, 0.65], ["F", "2a", 0.75, 0.25, 0]]}}, "values": {"volume_Å3_per_atom": 22.17, "density_g_per_cm3": 7.64, "formation_energy_eV_per_atom": -1.877, "band_gap_eV": 2.97, "least_direct_gap_eV": 2.97, "magnetic_order": "none"}, "measured": ["Measured at an unlisted temperature: a = 4.180 Å and c = 7.590 Å (Bannister, Mineralogical Magazine and Journal of the Mineralogical Society, 1935; COD 9011785). Cells that old were often given in kX units, and so may be 0.2% too short. The relaxed volume is 0.3% larger. In the measured cell, the relaxed fractional coordinates put every atom within 0.04 Å of its measured place."], "notes_on_the_results": {"notes": ["Relaxed PbBrF: space group P4/nmm, 6 atoms in the primitive cell, 22.17 Å³ per atom, 7.64 g/cm³", "Neighbours: Pb has 4 F at 2.55 Å and 5 Br (4 at 3.19 and 1 at 3.51 Å) [1 more Br at 4.12 Å]. Br has 5 Pb (4 at 3.19 and 1 at 3.51 Å). F has 4 Pb at 2.55 Å.", "Formation energy: −1.877 eV per atom, from fcc Pb (space group Fm-3m), solid Br₂ (space group Cmce) and F₂ molecules.", "Magnetism: no moments survive from a start with parallel spins.", "Band gap (r²SCAN+D4): 2.97 eV, direct, at Z. Spin–orbit coupling, which is left out, may narrow this gap. In our tests on 186 insulators with lead, pooled over methods from PBE and r²SCAN to hybrids and G₀W₀, it took 0.3 eV off the gap in the median, and up to 1.4."]}, "run_times": {"this_calculation": ["r²SCAN+D4 single point (6 atoms, 64 k-points, spin-polarised): 5 s on 4 vCPUs (AMD EPYC).", "r²SCAN+D4 relaxation, 2 runs (6 atoms): 9 s (294 k-points, 3 steps) and 10 s (64 k-points, 7 steps) on 4 vCPUs (AMD EPYC).", "r²SCAN+D4 single point with band energies, 2 runs (6 atoms, 64 k-points): 4 s (bands at 22 k-points) and 6 s (bands at 64 k-points) on 4 vCPUs (AMD EPYC).", "Together these used 2.3 vCPU-minutes."]}}